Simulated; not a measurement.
{"material": "amorphous La₀.₆Ta₀.₄O₁.₁₆N₀.₅ on 4H-SiC", "family": "amorphous insulators on GaN and silicon carbide", "design": {"channel": "4H-SiC", "host": "La", "guest": "Ta", "share": 0.4, "nitrogen": 0.3}, "what": "one periodic stack of amorphous La₀.₆Ta₀.₄O₁.₁₆N₀.₅ and 4H-SiC(0001), with two interfaces", "formula": "La21Ta14C120H24N21O47Si120", "method": "Quenched from the melt with the learned potential PET-MAD, and partly relaxed in r²SCAN with the channel's inner planes held. The barriers use this stack's line-up, HSE06 edges for the channel, and dielectric-dependent PBE0 edges for the vibrating glass. The channel is two mirrored halves, whose backs are capped with hydrogen and face each other across a gap.", "check_against_measurements": {"summary": "Barriers for holes were compared with 18 photoemission values from three groups, mostly of simple oxides on GaN. A change of insulator within one group's values was 0.63 eV off, against 1.03 eV for predicting no change, but among the metal oxides alone it was hardly better than predicting no change. Barriers for electrons failed the same check (1.6 eV off, no better than no change), and oxynitrides, the interface's own dipole and the other properties are unchecked.", "properties": {"barrier for holes": {"bar": "missed, with an error in a change of 0.63 eV, where 0.5 was allowed and predicting no change gives 1.03", "least_change_taken_as_resolved": "0.65 eV"}}, "failed": {"barrier for electrons": "an error in a change of 1.63 eV, against a bar of 0.50 and 1.60 for predicting no change"}}, "known_limit": "Against 12 measured cases on GaN and SiC, ten of this method's conduction edges were within about 0.8 eV, as often high as low. MgO's was about 3 eV too low, and that of an oxide of Al and Ti 1.5 eV too high. So a change in the barrier for electrons between insulators was no better than predicting none.", "caveats": ["By our own rule, a cell is partly crystallised if its cations' strongest Bragg peak is over half a perfect crystal's. Glassy ones have 0.15 to 0.4 of it, and some lie between.", "The hybrid's gaps of these glasses can miss those of real films by about 2 eV either way. Silica's is 9.9 eV against a measured 8.9 (Afanas'ev and Stesmans, 2000), and MgO's barriers on GaN are 2.3 eV for holes and 0.1 for electrons, against a measured 1.2 and 2.8 (Supardan and colleagues, 2019)."], "quench_ps": 13.8, "partly_crystallised": false, "strongest_bragg_peak_of_the_cations": 0.32, "barriers_ev": {"electrons": 0.663, "holes": 0.333}, "r2scan_gap_at_one_k_point_ev": 1.004, "largest_force_left_ev_angstrom": 0.086, "structure_from_learned_potential": {"lattice_angstrom": [[9.228, 5.328, 0.0], [-9.228, 5.328, 0.0], [0.0, 0.0, 45.74]], "sites_fractional": [["Si", 0.0008, 0.5031, 0.5986], ["Si", 0.1681, 0.8339, 0.5994], ["Si", 0.9952, 0.9969, 0.6007], ["Si", 0.1685, 0.327, 0.5999], ["Si", 0.3321, 0.6633, 0.6003], ["Si", 0.3376, 0.1658, 0.5992], ["Si", 0.4985, 0.4973, 0.599], ["Si", 0.6609, 0.8245, 0.6009], ["Si", 0.5018, 0.9972, 0.6003], ["Si", 0.667, 0.3328, 0.597], ["Si", 0.8298, 0.6617, 0.6006], ["Si", 0.8362, 0.1727, 0.5999], ["C", 0.1681, 0.6677, 0.5854], ["C", 0.3353, 0.9984, 0.5856], ["C", 0.1664, 0.1612, 0.5856], ["C", 0.3324, 0.4972, 0.5857], ["C", 0.499, 0.8296, 0.5857], ["C", 0.5002, 0.3335, 0.5848], ["C", 0.6656, 0.6633, 0.5856], ["C", 0.8288, 0.9985, 0.587], ["C", 0.6666, 0.165, 0.5855], ["C", 0.8338, 0.4993, 0.5847], ["C", 0.9984, 0.8308, 0.5866], ["C", 0.0037, 0.3356, 0.5859], ["Si", 0.1673, 0.6672, 0.5442], ["Si", 0.3334, 0.9994, 0.5444], ["Si", 0.1663, 0.1654, 0.5445], ["Si", 0.333, 0.4996, 0.5444], ["Si", 0.4998, 0.8326, 0.5446], ["Si", 0.5002, 0.3336, 0.5437], ["Si", 0.6665, 0.6664, 0.5444], ["Si", 0.8321, 0.9996, 0.545], ["Si", 0.6665, 0.1662, 0.5442], ["Si", 0.8332, 0.4999, 0.5438], ["Si", 0.9997, 0.833, 0.5448], ["Si", 0.0008, 0.3337, 0.5444], ["C", 0.1667, 0.5, 0.5304], ["C", 0.3333, 0.8333, 0.5304], ["C", 0.1667, 1.0, 0.5304], ["C", 0.3333, 0.3333, 0.5304], ["C", 0.5, 0.6667, 0.5304], ["C", 0.5, 0.1667, 0.5304], ["C", 0.6667, 0.5, 0.5304], ["C", 0.8333, 0.8333, 0.5304], ["C", 0.6667, 1.0, 0.5304], ["C", 0.8333, 0.3333, 0.5304], ["C", 0.0, 0.6667, 0.5304], ["C", 0.0, 0.1667, 0.5304], ["Si", 0.1667, 0.5, 0.489], ["Si", 0.3333, 0.8333, 0.489], ["Si", 0.1667, 1.0, 0.489], ["Si", 0.3333, 0.3333, 0.489], ["Si", 0.5, 0.6667, 0.489], ["Si", 0.5, 0.1667, 0.489], ["Si", 0.6667, 0.5, 0.489], ["Si", 0.8333, 0.8333, 0.489], ["Si", 0.6667, 1.0, 0.489], ["Si", 0.8333, 0.3333, 0.489], ["Si", 0.0, 0.6667, 0.489], ["Si", 0.0, 0.1667, 0.489], ["C", 0.1667, 0.6667, 0.4752], ["C", 0.3333, 0.0, 0.4752], ["C", 0.1667, 0.1667, 0.4752], ["C", 0.3333, 0.5, 0.4752], ["C", 0.5, 0.8333, 0.4752], ["C", 0.5, 0.3333, 0.4752], ["C", 0.6667, 0.6667, 0.4752], ["C", 0.8333, 0.0, 0.4752], ["C", 0.6667, 0.1667, 0.4752], ["C", 0.8333, 0.5, 0.4752], ["C", 0.0, 0.8333, 0.4752], ["C", 0.0, 0.3333, 0.4752], ["Si", 0.1667, 0.6667, 0.434], ["Si", 0.3333, 0.0, 0.434], ["Si", 0.1667, 0.1667, 0.434], ["Si", 0.3333, 0.5, 0.434], ["Si", 0.5, 0.8333, 0.434], ["Si", 0.5, 0.3333, 0.434], ["Si", 0.6667, 0.6667, 0.434], ["Si", 0.8333, 0.0, 0.434], ["Si", 0.6667, 0.1667, 0.434], ["Si", 0.8333, 0.5, 0.434], ["Si", 0.0, 0.8333, 0.434], ["Si", 0.0, 0.3333, 0.434], ["C", 1.0, 0.5, 0.4203], ["C", 0.1667, 0.8333, 0.4203], ["C", 0.0, 0.0, 0.4203], ["C", 0.1667, 0.3333, 0.4203], ["C", 0.3333, 0.6667, 0.4203], ["C", 0.3333, 0.1667, 0.4203], ["C", 0.5, 0.5, 0.4203], ["C", 0.6667, 0.8333, 0.4203], ["C", 0.5, 1.0, 0.4203], ["C", 0.6667, 0.3333, 0.4203], ["C", 0.8333, 0.6667, 0.4203], ["C", 0.8333, 0.1667, 0.4203], ["Si", 1.0, 0.5, 0.3789], ["Si", 0.1667, 0.8333, 0.3789], ["Si", 0.0, 0.0, 0.3789], ["Si", 0.1667, 0.3333, 0.3789], ["Si", 0.3333, 0.6667, 0.3789], ["Si", 0.3333, 0.1667, 0.3789], ["Si", 0.5, 0.5, 0.3789], ["Si", 0.6667, 0.8333, 0.3789], ["Si", 0.5, 1.0, 0.3789], ["Si", 0.6667, 0.3333, 0.3789], ["Si", 0.8333, 0.6667, 0.3789], ["Si", 0.8333, 0.1667, 0.3789], ["C", 0.1667, 0.6667, 0.3651], ["C", 0.3333, 0.0, 0.3651], ["C", 0.1667, 0.1667, 0.3651], ["C", 0.3333, 0.5, 0.3651], ["C", 0.5, 0.8333, 0.3651], ["C", 0.5, 0.3333, 0.3651], ["C", 0.6667, 0.6667, 0.3651], ["C", 0.8333, 0.0, 0.3651], ["C", 0.6667, 0.1667, 0.3651], ["C", 0.8333, 0.5, 0.3651], ["C", 0.0, 0.8333, 0.3651], ["C", 0.0, 0.3333, 0.3651], ["H", 0.1667, 0.6667, 0.3418], ["H", 0.3333, 0.0, 0.3418], ["H", 0.1667, 0.1667, 0.3418], ["H", 0.3333, 0.5, 0.3418], ["H", 0.5, 0.8333, 0.3418], ["H", 0.5, 0.3333, 0.3418], ["H", 0.6667, 0.6667, 0.3418], ["H", 0.8333, 0.0, 0.3418], ["H", 0.6667, 0.1667, 0.3418], ["H", 0.8333, 0.5, 0.3418], ["H", 0.0, 0.8333, 0.3418], ["H", 0.0, 0.3333, 0.3418], ["Si", 0.0058, 0.5056, 0.0002], ["Si", 0.171, 0.8397, 0.9991], ["Si", 0.0026, 0.0026, 0.9972], ["Si", 0.1706, 0.3403, 0.9983], ["Si", 0.3324, 0.6698, 0.0016], ["Si", 0.3367, 0.1743, 0.0023], ["Si", 0.5032, 0.5085, 0.9996], ["Si", 0.668, 0.8445, 0.997], ["Si", 0.4994, 0.0001, 0.0105], ["Si", 0.6511, 0.3233, 0.9978], ["Si", 0.8361, 0.673, 0.9945], ["Si", 0.8371, 0.1732, 0.9986], ["C", 0.1679, 0.6731, 0.0147], ["C", 0.3343, 0.0062, 0.0149], ["C", 0.1665, 0.1705, 0.0125], ["C", 0.3342, 0.5033, 0.014], ["C", 0.4994, 0.8332, 0.0153], ["C", 0.4999, 0.3398, 0.0147], ["C", 0.6712, 0.6754, 0.0119], ["C", 0.8377, 0.0064, 0.0123], ["C", 0.6685, 0.1678, 0.0143], ["C", 0.8292, 0.4981, 0.0103], ["C", 0.0019, 0.8364, 0.0121], ["C", 0.003, 0.3369, 0.0134], ["Si", 0.1661, 0.6675, 0.0553], ["Si", 0.3325, 0.0008, 0.0564], ["Si", 0.1664, 0.1674, 0.0546], ["Si", 0.3332, 0.5, 0.055], ["Si", 0.5003, 0.8322, 0.0563], ["Si", 0.5003, 0.335, 0.0554], ["Si", 0.6687, 0.6689, 0.0536], ["Si", 0.8346, 0.0007, 0.054], ["Si", 0.6685, 0.168, 0.0559], ["Si", 0.8319, 0.5001, 0.0533], ["Si", 0.9991, 0.833, 0.0538], ["Si", 0.0008, 0.3336, 0.0547], ["C", 0.1667, 0.5, 0.0687], ["C", 0.3333, 0.8333, 0.0687], ["C", 0.1667, 1.0, 0.0687], ["C", 0.3333, 0.3333, 0.0687], ["C", 0.5, 0.6667, 0.0687], ["C", 0.5, 0.1667, 0.0687], ["C", 0.6667, 0.5, 0.0687], ["C", 0.8333, 0.8333, 0.0687], ["C", 0.6667, 1.0, 0.0687], ["C", 0.8333, 0.3333, 0.0687], ["C", 0.0, 0.6667, 0.0687], ["C", 0.0, 0.1667, 0.0687], ["Si", 0.1667, 0.5, 0.1101], ["Si", 0.3333, 0.8333, 0.1101], ["Si", 0.1667, 1.0, 0.1101], ["Si", 0.3333, 0.3333, 0.1101], ["Si", 0.5, 0.6667, 0.1101], ["Si", 0.5, 0.1667, 0.1101], ["Si", 0.6667, 0.5, 0.1101], ["Si", 0.8333, 0.8333, 0.1101], ["Si", 0.6667, 1.0, 0.1101], ["Si", 0.8333, 0.3333, 0.1101], ["Si", 0.0, 0.6667, 0.1101], ["Si", 0.0, 0.1667, 0.1101], ["C", 0.1667, 0.6667, 0.1239], ["C", 0.3333, 0.0, 0.1239], ["C", 0.1667, 0.1667, 0.1239], ["C", 0.3333, 0.5, 0.1239], ["C", 0.5, 0.8333, 0.1239], ["C", 0.5, 0.3333, 0.1239], ["C", 0.6667, 0.6667, 0.1239], ["C", 0.8333, 0.0, 0.1239], ["C", 0.6667, 0.1667, 0.1239], ["C", 0.8333, 0.5, 0.1239], ["C", 0.0, 0.8333, 0.1239], ["C", 0.0, 0.3333, 0.1239], ["Si", 0.1667, 0.6667, 0.1652], ["Si", 0.3333, 0.0, 0.1652], ["Si", 0.1667, 0.1667, 0.1652], ["Si", 0.3333, 0.5, 0.1652], ["Si", 0.5, 0.8333, 0.1652], ["Si", 0.5, 0.3333, 0.1652], ["Si", 0.6667, 0.6667, 0.1652], ["Si", 0.8333, 0.0, 0.1652], ["Si", 0.6667, 0.1667, 0.1652], ["Si", 0.8333, 0.5, 0.1652], ["Si", 0.0, 0.8333, 0.1652], ["Si", 0.0, 0.3333, 0.1652], ["C", 1.0, 0.5, 0.1788], ["C", 0.1667, 0.8333, 0.1788], ["C", 0.0, 0.0, 0.1788], ["C", 0.1667, 0.3333, 0.1788], ["C", 0.3333, 0.6667, 0.1788], ["C", 0.3333, 0.1667, 0.1788], ["C", 0.5, 0.5, 0.1788], ["C", 0.6667, 0.8333, 0.1788], ["C", 0.5, 1.0, 0.1788], ["C", 0.6667, 0.3333, 0.1788], ["C", 0.8333, 0.6667, 0.1788], ["C", 0.8333, 0.1667, 0.1788], ["Si", 1.0, 0.5, 0.2202], ["Si", 0.1667, 0.8333, 0.2202], ["Si", 0.0, 0.0, 0.2202], ["Si", 0.1667, 0.3333, 0.2202], ["Si", 0.3333, 0.6667, 0.2202], ["Si", 0.3333, 0.1667, 0.2202], ["Si", 0.5, 0.5, 0.2202], ["Si", 0.6667, 0.8333, 0.2202], ["Si", 0.5, 1.0, 0.2202], ["Si", 0.6667, 0.3333, 0.2202], ["Si", 0.8333, 0.6667, 0.2202], ["Si", 0.8333, 0.1667, 0.2202], ["C", 0.1667, 0.6667, 0.234], ["C", 0.3333, 0.0, 0.234], ["C", 0.1667, 0.1667, 0.234], ["C", 0.3333, 0.5, 0.234], ["C", 0.5, 0.8333, 0.234], ["C", 0.5, 0.3333, 0.234], ["C", 0.6667, 0.6667, 0.234], ["C", 0.8333, 0.0, 0.234], ["C", 0.6667, 0.1667, 0.234], ["C", 0.8333, 0.5, 0.234], ["C", 0.0, 0.8333, 0.234], ["C", 0.0, 0.3333, 0.234], ["H", 0.1667, 0.6667, 0.2574], ["H", 0.3333, 0.0, 0.2574], ["H", 0.1667, 0.1667, 0.2574], ["H", 0.3333, 0.5, 0.2574], ["H", 0.5, 0.8333, 0.2574], ["H", 0.5, 0.3333, 0.2574], ["H", 0.6667, 0.6667, 0.2574], ["H", 0.8333, 0.0, 0.2574], ["H", 0.6667, 0.1667, 0.2574], ["H", 0.8333, 0.5, 0.2574], ["H", 0.0, 0.8333, 0.2574], ["H", 0.0, 0.3333, 0.2574], ["Ta", 0.8306, 0.4123, 0.7299], ["O", 0.568, 0.5914, 0.6963], ["N", 0.1871, 0.2039, 0.8973], ["La", 0.7066, 0.4925, 0.8643], ["Ta", 0.3487, 0.8469, 0.6611], ["La", 0.6135, 0.3891, 0.6663], ["Ta", 0.2158, 0.2066, 0.856], ["O", 0.3588, 0.1759, 0.6343], ["O", 0.3643, 0.5536, 0.9178], ["O", 0.5549, 0.9416, 0.8428], ["O", 0.8603, 0.922, 0.8934], ["N", 0.9215, 0.9308, 0.7428], ["O", 0.6211, 0.4819, 0.9105], ["O", 0.1839, 0.6883, 0.9164], ["N", 0.855, 0.5113, 0.6895], ["O", 0.3916, 0.2832, 0.6918], ["Ta", 0.481, 0.6418, 0.6606], ["La", 0.0207, 0.0088, 0.7972], ["O", 0.0322, 0.5143, 0.9651], ["O", 0.3303, 0.6734, 0.9665], ["N", 0.7314, 0.0309, 0.7241], ["La", 0.9679, 0.1435, 0.9242], ["N", 0.8493, 0.6817, 0.957], ["La", 0.6107, 0.7718, 0.7345], ["O", 0.9499, 0.7021, 0.8801], ["La", 0.7496, 0.1447, 0.8052], ["Ta", 0.3703, 0.3989, 0.7211], ["O", 0.1837, 0.2718, 0.7355], ["La", 0.7459, 0.0064, 0.6661], ["O", 0.0016, 0.52, 0.6343], ["Ta", 0.0162, 0.8249, 0.7306], ["O", 0.9888, 0.7671, 0.8028], ["O", 0.9185, 0.5303, 0.8309], ["O", 0.6524, 0.2732, 0.7137], ["La", 0.3761, 0.8178, 0.8027], ["O", 0.8004, 0.9382, 0.8224], ["Ta", 0.9733, 0.6569, 0.663], ["O", 0.4835, 0.3722, 0.7502], ["O", 0.4675, 0.0716, 0.8988], ["Ta", 0.9579, 0.5685, 0.7884], ["O", 0.1756, 0.8338, 0.6362], ["O", 0.0397, 0.389, 0.9142], ["La", 0.017, 0.4094, 0.8633], ["N", 0.5952, 0.7087, 0.8667], ["Ta", 0.93, 0.1211, 0.7316], ["La", 0.2265, 0.6419, 0.7291], ["La", 0.0715, 0.396, 0.6679], ["N", 0.9349, 0.629, 0.7449], ["O", 0.2944, 0.4941, 0.6912], ["La", 0.5739, 0.0366, 0.9446], ["N", 0.6396, 0.7917, 0.6384], ["N", 0.6043, 0.2748, 0.9621], ["O", 0.1596, 0.6706, 0.6824], ["O", 0.0159, 0.8325, 0.6894], ["La", 0.6363, 0.7053, 0.9271], ["O", 0.2595, 0.1974, 0.7959], ["N", 0.7638, 0.3349, 0.8904], ["O", 0.5016, 0.506, 0.9645], ["O", 0.844, 0.1961, 0.6354], ["Ta", 0.4304, 0.5581, 0.8472], ["O", 0.9714, 0.3579, 0.7233], ["Ta", 0.0568, 0.7916, 0.8445], ["N", 0.2304, 0.7939, 0.8437], ["La", 0.3988, 0.3195, 0.9304], ["La", 0.3784, 0.8089, 0.8829], ["O", 0.4917, 0.493, 0.6355], ["O", 0.2011, 0.8675, 0.9646], ["O", 0.2746, 0.5692, 0.8626], ["La", 0.4721, 0.0535, 0.7326], ["O", 0.638, 0.9695, 0.8995], ["O", 0.4378, 0.8304, 0.7499], ["N", 0.5001, 0.9862, 0.6375], ["La", 0.1786, 0.0906, 0.6679], ["La", 0.2036, 0.3865, 0.7858], ["O", 0.1701, 0.3126, 0.6352], ["O", 0.0158, 0.0127, 0.9614], ["O", 0.6227, 0.2432, 0.8382], ["N", 0.1204, 0.9941, 0.8459], ["O", 0.2013, 0.9119, 0.7454], ["Ta", 0.2014, 0.5411, 0.936], ["O", 0.1761, 0.3494, 0.9623], ["O", 0.9522, 0.178, 0.7738], ["N", 0.8263, 0.6395, 0.6374], ["Ta", 0.644, 0.1537, 0.8732], ["O", 0.9842, 0.9949, 0.6359], ["N", 0.8193, 0.1468, 0.8594], ["Ta", 0.7435, 0.9314, 0.8624], ["O", 0.4814, 0.8017, 0.6869], ["O", 0.5138, 0.0752, 0.785], ["La", 0.4944, 0.2818, 0.7969], ["N", 0.1384, 0.5842, 0.7824], ["O", 0.3845, 0.5605, 0.746], ["La", 0.0487, 0.8416, 0.9275], ["O", 0.3396, 0.9724, 0.6893], ["N", 0.1119, 0.2817, 0.8355], ["O", 0.4266, 0.6103, 0.8081], ["N", 0.4311, 0.3741, 0.8486], ["O", 0.986, 0.1419, 0.6905], ["N", 0.6509, 0.8716, 0.9616], ["La", 0.8125, 0.4449, 0.9375], ["N", 0.3301, 0.6575, 0.638], ["O", 0.8263, 0.1879, 0.9631], ["N", 0.8039, 0.3788, 0.7738]]}, "structure_after_r2scan": {"lattice_angstrom": [[9.228, 5.328, 0.0], [-9.228, 5.328, 0.0], [0.0, 0.0, 45.74]], "sites_fractional": [["Si", 0.0017, 0.5, 0.5985], ["Si", 0.1661, 0.8314, 0.5992], ["Si", 0.995, 0.9952, 0.6005], ["Si", 0.167, 0.3254, 0.5999], ["Si", 0.3309, 0.6614, 0.5998], ["Si", 0.3347, 0.1625, 0.5996], ["Si", 0.4973, 0.4979, 0.5989], ["Si", 0.6598, 0.8229, 0.6009], ["Si", 0.4973, 0.9926, 0.6004], ["Si", 0.6672, 0.3311, 0.5904], ["Si", 0.8277, 0.6598, 0.6007], ["Si", 0.8362, 0.1706, 0.6002], ["C", 0.1667, 0.6659, 0.5853], ["C", 0.3334, 0.9968, 0.5856], ["C", 0.1659, 0.1603, 0.5856], ["C", 0.3311, 0.4952, 0.5855], ["C", 0.4982, 0.8284, 0.5855], ["C", 0.4997, 0.3323, 0.5853], ["C", 0.6649, 0.6619, 0.5855], ["C", 0.8283, 0.9973, 0.5871], ["C", 0.665, 0.1625, 0.5858], ["C", 0.8343, 0.4979, 0.5845], ["C", 0.9967, 0.8285, 0.5866], ["C", 0.0022, 0.3331, 0.5858], ["Si", 0.1674, 0.6668, 0.5443], ["Si", 0.3325, 0.9985, 0.5445], ["Si", 0.166, 0.1648, 0.5446], ["Si", 0.3329, 0.4997, 0.5444], ["Si", 0.4993, 0.8319, 0.5446], ["Si", 0.4992, 0.3335, 0.5432], ["Si", 0.6664, 0.6667, 0.5445], ["Si", 0.8322, 0.9993, 0.5452], ["Si", 0.6662, 0.1648, 0.5435], ["Si", 0.8343, 0.5007, 0.5431], ["Si", 0.9993, 0.8327, 0.5449], ["Si", 0.0011, 0.3332, 0.5445], ["C", 0.1667, 0.5, 0.5304], ["C", 0.3333, 0.8333, 0.5304], ["C", 0.1667, 1.0, 0.5304], ["C", 0.3333, 0.3333, 0.5304], ["C", 0.5, 0.6667, 0.5304], ["C", 0.5, 0.1667, 0.5304], ["C", 0.6667, 0.5, 0.5304], ["C", 0.8333, 0.8333, 0.5304], ["C", 0.6667, 1.0, 0.5304], ["C", 0.8333, 0.3333, 0.5304], ["C", 0.0, 0.6667, 0.5304], ["C", 0.0, 0.1667, 0.5304], ["Si", 0.1667, 0.5, 0.489], ["Si", 0.3333, 0.8333, 0.489], ["Si", 0.1667, 1.0, 0.489], ["Si", 0.3333, 0.3333, 0.489], ["Si", 0.5, 0.6667, 0.489], ["Si", 0.5, 0.1667, 0.489], ["Si", 0.6667, 0.5, 0.489], ["Si", 0.8333, 0.8333, 0.489], ["Si", 0.6667, 1.0, 0.489], ["Si", 0.8333, 0.3333, 0.489], ["Si", 0.0, 0.6667, 0.489], ["Si", 0.0, 0.1667, 0.489], ["C", 0.1667, 0.6667, 0.4752], ["C", 0.3333, 0.0, 0.4752], ["C", 0.1667, 0.1667, 0.4752], ["C", 0.3333, 0.5, 0.4752], ["C", 0.5, 0.8333, 0.4752], ["C", 0.5, 0.3333, 0.4752], ["C", 0.6667, 0.6667, 0.4752], ["C", 0.8333, 0.0, 0.4752], ["C", 0.6667, 0.1667, 0.4752], ["C", 0.8333, 0.5, 0.4752], ["C", 0.0, 0.8333, 0.4752], ["C", 0.0, 0.3333, 0.4752], ["Si", 0.1667, 0.6667, 0.434], ["Si", 0.3333, 0.0, 0.434], ["Si", 0.1667, 0.1667, 0.434], ["Si", 0.3333, 0.5, 0.434], ["Si", 0.5, 0.8333, 0.434], ["Si", 0.5, 0.3333, 0.434], ["Si", 0.6667, 0.6667, 0.434], ["Si", 0.8333, 0.0, 0.434], ["Si", 0.6667, 0.1667, 0.434], ["Si", 0.8333, 0.5, 0.434], ["Si", 0.0, 0.8333, 0.434], ["Si", 0.0, 0.3333, 0.434], ["C", 1.0, 0.5, 0.4203], ["C", 0.1667, 0.8333, 0.4203], ["C", 0.0, 0.0, 0.4203], ["C", 0.1667, 0.3333, 0.4203], ["C", 0.3333, 0.6667, 0.4203], ["C", 0.3333, 0.1667, 0.4203], ["C", 0.5, 0.5, 0.4203], ["C", 0.6667, 0.8333, 0.4203], ["C", 0.5, 1.0, 0.4203], ["C", 0.6667, 0.3333, 0.4203], ["C", 0.8333, 0.6667, 0.4203], ["C", 0.8333, 0.1667, 0.4203], ["Si", 1.0, 0.5, 0.3789], ["Si", 0.1667, 0.8333, 0.3789], ["Si", 0.0, 0.0, 0.3789], ["Si", 0.1667, 0.3333, 0.3789], ["Si", 0.3333, 0.6667, 0.3789], ["Si", 0.3333, 0.1667, 0.3789], ["Si", 0.5, 0.5, 0.3789], ["Si", 0.6667, 0.8333, 0.3789], ["Si", 0.5, 1.0, 0.3789], ["Si", 0.6667, 0.3333, 0.3789], ["Si", 0.8333, 0.6667, 0.3789], ["Si", 0.8333, 0.1667, 0.3789], ["C", 0.1667, 0.6667, 0.3651], ["C", 0.3333, 0.0, 0.3651], ["C", 0.1667, 0.1667, 0.3651], ["C", 0.3333, 0.5, 0.3651], ["C", 0.5, 0.8333, 0.3651], ["C", 0.5, 0.3333, 0.3651], ["C", 0.6667, 0.6667, 0.3651], ["C", 0.8333, 0.0, 0.3651], ["C", 0.6667, 0.1667, 0.3651], ["C", 0.8333, 0.5, 0.3651], ["C", 0.0, 0.8333, 0.3651], ["C", 0.0, 0.3333, 0.3651], ["H", 0.1667, 0.6667, 0.3418], ["H", 0.3333, 0.0, 0.3418], ["H", 0.1667, 0.1667, 0.3418], ["H", 0.3333, 0.5, 0.3418], ["H", 0.5, 0.8333, 0.3418], ["H", 0.5, 0.3333, 0.3418], ["H", 0.6667, 0.6667, 0.3418], ["H", 0.8333, 0.0, 0.3418], ["H", 0.6667, 0.1667, 0.3418], ["H", 0.8333, 0.5, 0.3418], ["H", 0.0, 0.8333, 0.3418], ["H", 0.0, 0.3333, 0.3418], ["Si", 0.0035, 0.5033, 1.0], ["Si", 0.1701, 0.8385, 0.9988], ["Si", 0.0011, 0.0006, 0.9969], ["Si", 0.1698, 0.3403, 0.9983], ["Si", 0.3303, 0.6681, 0.001], ["Si", 0.3394, 0.1734, 0.0063], ["Si", 0.502, 0.5087, 0.9995], ["Si", 0.6692, 0.8436, 0.9967], ["Si", 0.5005, 0.0007, 0.0116], ["Si", 0.6454, 0.3182, 0.9979], ["Si", 0.8353, 0.6707, 0.9941], ["Si", 0.8349, 0.1717, 0.9985], ["C", 0.1663, 0.6718, 0.0143], ["C", 0.3339, 0.0036, 0.0154], ["C", 0.1683, 0.1693, 0.0118], ["C", 0.3336, 0.5031, 0.014], ["C", 0.4987, 0.8332, 0.0146], ["C", 0.4998, 0.341, 0.0153], ["C", 0.6707, 0.6744, 0.0117], ["C", 0.8378, 0.0059, 0.0122], ["C", 0.6679, 0.1675, 0.0149], ["C", 0.8271, 0.4954, 0.01], ["C", 0.0014, 0.8354, 0.0119], ["C", 0.0019, 0.3354, 0.0133], ["Si", 0.1653, 0.6669, 0.0549], ["Si", 0.3318, 0.9998, 0.0571], ["Si", 0.1664, 0.1674, 0.0548], ["Si", 0.3328, 0.5002, 0.0547], ["Si", 0.5003, 0.832, 0.0561], ["Si", 0.5007, 0.336, 0.056], ["Si", 0.6687, 0.6689, 0.0534], ["Si", 0.8346, 0.0003, 0.0537], ["Si", 0.6689, 0.168, 0.0562], ["Si", 0.8314, 0.4993, 0.053], ["Si", 0.9985, 0.8321, 0.0535], ["Si", 0.0007, 0.3334, 0.0544], ["C", 0.1667, 0.5, 0.0687], ["C", 0.3333, 0.8333, 0.0687], ["C", 0.1667, 1.0, 0.0687], ["C", 0.3333, 0.3333, 0.0687], ["C", 0.5, 0.6667, 0.0687], ["C", 0.5, 0.1667, 0.0687], ["C", 0.6667, 0.5, 0.0687], ["C", 0.8333, 0.8333, 0.0687], ["C", 0.6667, 1.0, 0.0687], ["C", 0.8333, 0.3333, 0.0687], ["C", 0.0, 0.6667, 0.0687], ["C", 0.0, 0.1667, 0.0687], ["Si", 0.1667, 0.5, 0.1101], ["Si", 0.3333, 0.8333, 0.1101], ["Si", 0.1667, 1.0, 0.1101], ["Si", 0.3333, 0.3333, 0.1101], ["Si", 0.5, 0.6667, 0.1101], ["Si", 0.5, 0.1667, 0.1101], ["Si", 0.6667, 0.5, 0.1101], ["Si", 0.8333, 0.8333, 0.1101], ["Si", 0.6667, 1.0, 0.1101], ["Si", 0.8333, 0.3333, 0.1101], ["Si", 0.0, 0.6667, 0.1101], ["Si", 0.0, 0.1667, 0.1101], ["C", 0.1667, 0.6667, 0.1239], ["C", 0.3333, 0.0, 0.1239], ["C", 0.1667, 0.1667, 0.1239], ["C", 0.3333, 0.5, 0.1239], ["C", 0.5, 0.8333, 0.1239], ["C", 0.5, 0.3333, 0.1239], ["C", 0.6667, 0.6667, 0.1239], ["C", 0.8333, 0.0, 0.1239], ["C", 0.6667, 0.1667, 0.1239], ["C", 0.8333, 0.5, 0.1239], ["C", 0.0, 0.8333, 0.1239], ["C", 0.0, 0.3333, 0.1239], ["Si", 0.1667, 0.6667, 0.1652], ["Si", 0.3333, 0.0, 0.1652], ["Si", 0.1667, 0.1667, 0.1652], ["Si", 0.3333, 0.5, 0.1652], ["Si", 0.5, 0.8333, 0.1652], ["Si", 0.5, 0.3333, 0.1652], ["Si", 0.6667, 0.6667, 0.1652], ["Si", 0.8333, 0.0, 0.1652], ["Si", 0.6667, 0.1667, 0.1652], ["Si", 0.8333, 0.5, 0.1652], ["Si", 0.0, 0.8333, 0.1652], ["Si", 0.0, 0.3333, 0.1652], ["C", 1.0, 0.5, 0.1788], ["C", 0.1667, 0.8333, 0.1788], ["C", 0.0, 0.0, 0.1788], ["C", 0.1667, 0.3333, 0.1788], ["C", 0.3333, 0.6667, 0.1788], ["C", 0.3333, 0.1667, 0.1788], ["C", 0.5, 0.5, 0.1788], ["C", 0.6667, 0.8333, 0.1788], ["C", 0.5, 1.0, 0.1788], ["C", 0.6667, 0.3333, 0.1788], ["C", 0.8333, 0.6667, 0.1788], ["C", 0.8333, 0.1667, 0.1788], ["Si", 1.0, 0.5, 0.2202], ["Si", 0.1667, 0.8333, 0.2202], ["Si", 0.0, 0.0, 0.2202], ["Si", 0.1667, 0.3333, 0.2202], ["Si", 0.3333, 0.6667, 0.2202], ["Si", 0.3333, 0.1667, 0.2202], ["Si", 0.5, 0.5, 0.2202], ["Si", 0.6667, 0.8333, 0.2202], ["Si", 0.5, 1.0, 0.2202], ["Si", 0.6667, 0.3333, 0.2202], ["Si", 0.8333, 0.6667, 0.2202], ["Si", 0.8333, 0.1667, 0.2202], ["C", 0.1667, 0.6667, 0.234], ["C", 0.3333, 0.0, 0.234], ["C", 0.1667, 0.1667, 0.234], ["C", 0.3333, 0.5, 0.234], ["C", 0.5, 0.8333, 0.234], ["C", 0.5, 0.3333, 0.234], ["C", 0.6667, 0.6667, 0.234], ["C", 0.8333, 0.0, 0.234], ["C", 0.6667, 0.1667, 0.234], ["C", 0.8333, 0.5, 0.234], ["C", 0.0, 0.8333, 0.234], ["C", 0.0, 0.3333, 0.234], ["H", 0.1667, 0.6667, 0.2574], ["H", 0.3333, 0.0, 0.2574], ["H", 0.1667, 0.1667, 0.2574], ["H", 0.3333, 0.5, 0.2574], ["H", 0.5, 0.8333, 0.2574], ["H", 0.5, 0.3333, 0.2574], ["H", 0.6667, 0.6667, 0.2574], ["H", 0.8333, 0.0, 0.2574], ["H", 0.6667, 0.1667, 0.2574], ["H", 0.8333, 0.5, 0.2574], ["H", 0.0, 0.8333, 0.2574], ["H", 0.0, 0.3333, 0.2574], ["Ta", 0.8216, 0.3995, 0.7307], ["O", 0.5635, 0.5794, 0.6952], ["N", 0.1716, 0.184, 0.8978], ["La", 0.6958, 0.4746, 0.8646], ["Ta", 0.3426, 0.84, 0.661], ["La", 0.6022, 0.3915, 0.6697], ["Ta", 0.2046, 0.1879, 0.8567], ["O", 0.3571, 0.1751, 0.6345], ["O", 0.3566, 0.5458, 0.9178], ["O", 0.5473, 0.9243, 0.8433], ["O", 0.8496, 0.9036, 0.8939], ["N", 0.9078, 0.9139, 0.7427], ["O", 0.6182, 0.4736, 0.9112], ["O", 0.1769, 0.6799, 0.9169], ["N", 0.8504, 0.4991, 0.6893], ["O", 0.3787, 0.2692, 0.6928], ["Ta", 0.4758, 0.6385, 0.6602], ["La", 0.0138, 0.9928, 0.7977], ["O", 0.0264, 0.5097, 0.9648], ["O", 0.3274, 0.6719, 0.966], ["N", 0.7201, 0.0197, 0.7244], ["La", 0.9472, 0.1263, 0.9241], ["N", 0.8481, 0.6776, 0.9566], ["La", 0.6002, 0.7553, 0.735], ["O", 0.94, 0.6845, 0.881], ["La", 0.7437, 0.1311, 0.8061], ["Ta", 0.3552, 0.3846, 0.7219], ["O", 0.1708, 0.2534, 0.7361], ["La", 0.7397, 1.0, 0.6666], ["O", 0.9998, 0.5128, 0.6341], ["Ta", 0.0022, 0.807, 0.7302], ["O", 0.976, 0.7486, 0.8038], ["O", 0.9054, 0.5112, 0.8316], ["O", 0.6406, 0.2677, 0.7142], ["La", 0.3677, 0.8021, 0.8036], ["O", 0.7922, 0.9214, 0.8228], ["Ta", 0.966, 0.6443, 0.663], ["O", 0.473, 0.3675, 0.7511], ["O", 0.4549, 0.0478, 0.8995], ["Ta", 0.9468, 0.5519, 0.7891], ["O", 0.1728, 0.83, 0.636], ["O", 0.0327, 0.378, 0.9146], ["La", 0.0073, 0.3936, 0.8637], ["N", 0.5832, 0.692, 0.8666], ["Ta", 0.9193, 0.1038, 0.7322], ["La", 0.2127, 0.6317, 0.73], ["La", 0.0638, 0.3855, 0.6689], ["N", 0.9233, 0.6129, 0.7458], ["O", 0.2888, 0.4839, 0.6911], ["La", 0.5524, 0.016, 0.9452], ["N", 0.6359, 0.7877, 0.6383], ["N", 0.5797, 0.258, 0.9633], ["O", 0.1553, 0.6633, 0.6818], ["O", 0.0057, 0.8184, 0.6888], ["La", 0.639, 0.7009, 0.9271], ["O", 0.2529, 0.1803, 0.7959], ["N", 0.7511, 0.3172, 0.8919], ["O", 0.4991, 0.5009, 0.9645], ["O", 0.8365, 0.1918, 0.6356], ["Ta", 0.4177, 0.5377, 0.8478], ["O", 0.9639, 0.3482, 0.7234], ["Ta", 0.0469, 0.7735, 0.8452], ["N", 0.2195, 0.7744, 0.8444], ["La", 0.3876, 0.3213, 0.9278], ["La", 0.3731, 0.79, 0.8832], ["O", 0.4879, 0.4903, 0.6352], ["O", 0.2084, 0.8761, 0.9646], ["O", 0.2636, 0.5505, 0.863], ["La", 0.4719, 0.0382, 0.7329], ["O", 0.6328, 0.9566, 0.9006], ["O", 0.4292, 0.8155, 0.7509], ["N", 0.4944, 0.9804, 0.6374], ["La", 0.1727, 0.0766, 0.6684], ["La", 0.1954, 0.3711, 0.7862], ["O", 0.1645, 0.3103, 0.635], ["O", 0.0148, 0.0115, 0.9613], ["O", 0.612, 0.2258, 0.8393], ["N", 0.1087, 0.9762, 0.8466], ["O", 0.1888, 0.8922, 0.7438], ["Ta", 0.1917, 0.531, 0.9364], ["O", 0.1748, 0.3482, 0.9625], ["O", 0.942, 0.1622, 0.7741], ["N", 0.8185, 0.6263, 0.6372], ["Ta", 0.6347, 0.1372, 0.8743], ["O", 0.9849, 0.991, 0.6356], ["N", 0.8083, 0.1298, 0.8603], ["Ta", 0.7335, 0.9131, 0.8624], ["O", 0.4772, 0.795, 0.6868], ["O", 0.5049, 0.0593, 0.7856], ["La", 0.4867, 0.2652, 0.7971], ["N", 0.1274, 0.5674, 0.7829], ["O", 0.3694, 0.5474, 0.7458], ["La", 0.0462, 0.8347, 0.9263], ["O", 0.3343, 0.9636, 0.6894], ["N", 0.1029, 0.2629, 0.8355], ["O", 0.416, 0.5883, 0.8085], ["N", 0.4199, 0.3549, 0.8513], ["O", 0.9776, 0.1283, 0.6909], ["N", 0.6533, 0.8697, 0.9612], ["La", 0.7985, 0.4312, 0.938], ["N", 0.3277, 0.6534, 0.6375], ["O", 0.8176, 0.1851, 0.9633], ["N", 0.7918, 0.3617, 0.7743]]}, "definitions": "The barrier for holes is the channel's valence edge less the insulator's, and that for electrons is the insulator's conduction edge less the channel's. By our own rule, the glass's valence edge passes over one filled level for every 20 anions, which in oxides usually puts it 0.2 to 0.7 eV under the highest, and with nitrogen can put it further. Its conduction edge passes over up to as many empty levels that are spread over fewer than ten atoms.", "run_times": ["r²SCAN and HSE06 on the channel's crystal (8 atoms): 8 s on 16 vCPUs (Intel Xeon).", "melt, quench and vibrations of the glass with PET-MAD, 6 runs (93 atoms): 673 to 1,514 s each on 4 vCPUs (AMD EPYC, Intel Xeon).", "r²SCAN relaxation of the glass in the DFT code, 6 runs (93 atoms): 233 to 948 s each on 16 vCPUs (Intel Xeon).", "levels of the glass in the DFT code, once with HSE06 and twice with dielectric-dependent PBE0, 6 runs (93 atoms): 423 to 927 s each on 16 vCPUs (Intel Xeon).", "melt and quench of the insulator on the channel with PET-MAD, 10 runs (271 atoms): 993 to 2,870 s each on 16 vCPUs (AMD EPYC).", "r²SCAN relaxation of the stack in the DFT code, 10 runs (367 atoms): 257 to 875 s each on 16 vCPUs (Intel Xeon)."]}